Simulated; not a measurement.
{"formula": "NbSeCl", "space_group": "R3m", "property": "spin–orbit splittings at the band edges", "method": {"name": "r²SCAN with spin–orbit coupling", "program": "dft", "known_error": "In our tests on 11 semiconductors with no atom heavier than tellurium, r²SCAN's split-off energies were typically 5% under the measured ones (in Carrier and Wei, arXiv:cond-mat/0403409), while its gaps are usually too narrow, and its spin splittings have had only one test against measurement (Sakano et al., arXiv:1205.3005)."}, "notes": ["The bands, and so the gap, were made self-consistent with spin–orbit coupling, with no atom moved.", "Coordinates of k are in the reciprocal axes of the conventional cell."], "caution": "The crystal's structure or ground state is in some doubt; see the notes after the results.", "structure": {"cell": {"a": 3.338, "c": 19.536}, "sites": [["Nb", "3a", 0, 0, 0], ["Se", "3a", 0, 0, 0.2465], ["Cl", "3a", 0, 0, 0.4177]], "relaxed_in": "r²SCAN+rVV10", "starting_structure": "a calculated one from the Alexandria database"}, "values": {"r²SCAN_gap_without_the_coupling_eV": 1.06, "r²SCAN_gap_with_the_coupling_eV": 1.03, "valence_top_at": "near k = (0.02, 0, 1.5)", "conduction_bottom_at": "near k = (0.15, 0.15, 0)", "valence_spin_splitting_meV": 12, "valence_spin_splitting_coefficient_α_eV_Å": 0.19, "conduction_spin_splitting_meV": 48}, "ground_state": {"method": "r²SCAN+rVV10", "program": "dft", "energy_above_hull_meV_per_atom": 21, "magnetic_order": "none"}, "notes_on_the_results": {"notes": ["Without the coupling, neither edge is a threefold level that lies clear of the other bands, so no split-off energy is given.", "Spins at the valence edge: the band's two branches lie 12 meV apart. The edge lies 0.032 Å⁻¹ from the zone-boundary point k = (0, 0, 1.5), where time reversal makes them meet, and 3.1 meV higher than the band there. Near that point they part by 2αk, with a linear coefficient α of 0.19 eV Å across [0 0 1] and next to nothing along it. The spins circle round the point at right angles to k, in Rashba's pattern. Their component along any one axis makes up at most 50% of their squared length, with each direction of k weighted by its splitting squared. Rashba's pattern makes up 100% of the spins' squared length, with the same weights.", "Spins at the conduction edge: the band's two branches lie 48 meV apart, with their spins roughly along [3 −3 −1]. The edge is a valley away from the k-points at which time reversal makes them meet, so it has no linear coefficient.", "The remaining notes are on the crystal's structure and ground state.", "The crystal's relaxation began in space group Cm with 3 atoms in the primitive cell, and ended within 0.03 Å of the higher symmetry of space group R3m.", "At its size, the gap in r²SCAN+rVV10 is typically 20 to 40% too narrow, by our tests, and can be under half the real one."]}, "run_times": {"this_property": ["r²SCAN single point, 2 runs (3 atoms): 7 s (147 k-points) and 11 s (605 k-points) on 4 vCPUs (Intel Xeon).", "r²SCAN single point with band energies, 3 runs (3 atoms, 147 k-points): from 7 s (bands at 43 k-points) to 10 s (bands at 244 k-points) on 4 vCPUs (Intel Xeon), summing to 24 s.", "r²SCAN+SOC single point with band energies (3 atoms, 147 k-points, with a search for the band edges over many further k-points): 25 s on 4 vCPUs (Intel Xeon).", "Together these used 4.5 vCPU-minutes."]}}